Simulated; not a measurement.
{"material": "amorphous Si₅₅N₂₂H₁₇O₆ at 2.617 g/cm³", "nominal_atomic_percent": {"H": 17.0, "N": 22.0, "O": 6.0, "Si": 55.0}, "how_its_cells_were_made": "Learned potentials (NEPs) cooled 6 melts of about 114 atoms (starting temperature 3200 to 3800 K) at 7 to 120 K/ps, at the stated density. Of several coolings of each, the amorphous one of lowest energy was annealed by the learned potential PET-MAD. The amorphous ones were 5 from NEP89 and 1 from the NEP fitted to PBEsol. VASP, in r²SCAN+rVV10 without spin, then relaxed each glass's atoms at 0 K. Springs hindered gas molecules from forming while it was hot, and O from bonding to C or H. The density is an input. So fast a quench leaves far more dangling bonds than a real film has, and the composition may really crystallise or unmix.", "cell": "Number 3 of 6. One cell's values scatter about the glass's.", "atoms_in_the_cell": {"H": 20, "N": 26, "O": 7, "Si": 64}, "structure": {"method": "A learned potential's quench, last relaxed in r²SCAN+rVV10 by our DFT code.", "cubic_cell_side_angstrom": 11.333, "positions_angstrom": {"H": [[3.25, 10.89, 6.17], [4.9, 0.75, 6.73], [7.86, 6.37, 10.59], [10.21, 11.29, 9.25], [9.0, 4.38, 6.17], [6.58, 6.49, 1.86], [4.84, 4.39, 1.88], [2.95, 7.94, 3.9], [0.14, 4.53, 5.23], [2.79, 3.34, 11.04], [1.04, 11.07, 10.3], [3.71, 8.98, 5.82], [6.68, 10.63, 0.5], [2.85, 4.71, 0.94], [4.3, 10.05, 7.68], [1.42, 9.67, 0.63], [1.38, 5.29, 10.33], [1.01, 9.58, 6.61], [7.08, 1.16, 6.66], [5.77, 8.24, 3.76]], "N": [[0.79, 5.41, 7.77], [10.83, 7.95, 1.17], [4.99, 8.77, 1.13], [9.71, 6.65, 5.59], [0.93, 8.02, 10.1], [3.95, 6.44, 5.8], [1.21, 6.75, 5.4], [2.09, 1.18, 0.79], [2.4, 7.37, 1.13], [3.97, 2.76, 3.7], [8.09, 8.01, 7.77], [2.41, 7.76, 7.73], [5.6, 4.89, 4.23], [6.56, 8.63, 10.1], [5.27, 7.99, 7.65], [8.01, 8.51, 1.08], [9.48, 8.71, 10.09], [2.96, 5.47, 3.32], [8.35, 7.69, 3.56], [10.94, 7.88, 7.72], [10.28, 6.01, 9.76], [6.86, 6.62, 5.83], [9.15, 5.84, 1.75], [3.78, 8.13, 10.06], [9.21, 9.28, 5.75], [0.59, 5.45, 1.7]], "O": [[6.67, 1.55, 10.71], [5.84, 4.0, 10.95], [4.69, 1.97, 1.0], [4.59, 6.16, 0.34], [3.68, 4.51, 9.55], [8.92, 4.06, 11.06], [5.67, 6.16, 9.41]], "Si": [[0.17, 2.59, 9.52], [8.5, 3.24, 5.1], [1.05, 8.24, 0.48], [3.87, 3.21, 8.5], [2.75, 6.63, 4.58], [6.08, 2.61, 0.45], [9.9, 1.07, 10.21], [11.06, 7.02, 4.47], [8.72, 5.32, 10.02], [1.94, 10.97, 9.11], [10.44, 0.88, 6.34], [10.68, 6.51, 2.18], [4.9, 5.17, 10.41], [9.04, 9.24, 3.99], [5.46, 5.59, 5.78], [10.16, 11.29, 0.95], [6.54, 9.16, 0.41], [8.2, 6.45, 4.73], [0.01, 9.22, 3.73], [9.21, 4.13, 1.34], [10.05, 1.8, 4.26], [5.31, 7.76, 9.32], [1.55, 2.64, 0.01], [7.82, 3.83, 8.5], [7.43, 2.84, 2.26], [2.25, 2.83, 6.8], [7.25, 4.63, 3.72], [5.13, 11.24, 7.95], [4.31, 4.37, 3.24], [8.01, 9.02, 9.2], [9.57, 9.0, 0.49], [3.92, 7.65, 0.38], [0.67, 2.41, 3.34], [3.73, 0.75, 0.45], [3.81, 7.85, 6.77], [9.53, 7.94, 6.76], [7.93, 7.06, 2.03], [6.02, 9.33, 4.74], [9.62, 3.18, 7.19], [5.49, 1.84, 3.79], [2.25, 5.75, 1.76], [1.01, 6.97, 7.12], [8.56, 10.87, 6.19], [2.32, 8.61, 9.22], [2.58, 11.32, 4.93], [8.73, 0.92, 2.55], [0.18, 3.76, 1.56], [0.49, 10.48, 5.55], [10.7, 7.68, 9.43], [0.37, 4.16, 6.66], [4.75, 11.0, 3.87], [0.3, 4.97, 9.38], [4.12, 10.16, 1.8], [7.8, 1.7, 9.5], [6.54, 2.26, 5.82], [2.06, 10.04, 2.96], [7.55, 10.98, 4.05], [7.44, 11.08, 8.24], [3.82, 0.99, 9.48], [2.6, 2.25, 4.59], [6.7, 8.07, 6.71], [5.81, 3.85, 7.32], [0.97, 0.53, 1.95], [0.91, 1.22, 7.76]]}}, "density": {"method": "It's an input.", "g_per_cm3": 2.62}, "pressure": {"method": "The static pressure at that density, in r²SCAN+rVV10 by our DFT code.", "known_error": "It was within 1.5 GPa of VASP's in 19 films. It depends on the quench, and isn't a prediction of a deposited film's stress.", "gpa": 5.8}, "thermal_conductivity": {"method": "Calculated by the harmonic theory of Allen and Feldman, in r²SCAN+rVV10 without spin, by our plane-wave PAW DFT code. That relaxed the cell's atoms again at its volume, to 0.003 eV/Å, and found its force constants by perturbation theory, at 500 eV and the k-point (¼, ¼, ¼). They were interpolated to 4×4×4 wavevectors. The long-ranged forces of the Born charges are left out in this cell, and the levels there are smeared by 0.05 eV. A mode's diffusivity sums its couplings to the others by the heat flux, and we gave that sum's delta function a Gaussian's standard deviation of 1.4 meV, which is four spacings of the lower half of the modes. The modes have Bose–Einstein statistics, and the structure is frozen at every temperature. Anharmonicity, the long free paths of sound waves, any electrons' heat and a film's interfaces are left out.", "known_error": "It failed its check, and can read far too low. For 17 films of silicon nitride, silicon and carbon at room temperature, it gave a median 0.7 of the measured value, and 0.4 to 1.0 for eight in ten. It told them apart no better than one constant does. Hydrogenated silicon came out at a third of the measured value, and a bulk diamond-like carbon at under a tenth. Three carbon films read 0.8 to 1.5 at room temperature, and 0.4 to 0.9 at 100 K.", "cautions": ["Some of these results are doubtful; see the notes after them."], "at_300_k_w_per_m_k": 0.886, "along_x_y_and_z_at_300_k_w_per_m_k": [1.12, 0.741, 0.801], "by_temperature_w_per_m_k": {"100 K": 0.434, "150 K": 0.621, "200 K": 0.745, "250 K": 0.828, "300 K": 0.886, "400 K": 0.957, "500 K": 0.997, "600 K": 1.02}, "notes_on_the_results": {"cautions": ["In this cell, halving or doubling the Gaussian changes the value at 100 K by 15%.", "Its response to a field was very uneven, or off by over 10% by the program's estimate, so it was run again without the field."]}}, "run_times": ["r²SCAN+rVV10 relaxation, perturbation theory with a field and Allen–Feldman sums in our DFT code (117 atoms): 883 s on 16 vCPUs (AMD EPYC).", "r²SCAN+rVV10 relaxation, perturbation theory and Allen–Feldman sums in our DFT code (117 atoms): 765 s on 16 vCPUs (AMD EPYC)."]}